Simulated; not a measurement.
{"formula": "Mg2Al4Si5O18", "space_group": "Cccm", "property": "relaxed structure and formation energy", "method": {"name": "r²SCAN", "program": "dft", "known_error": "On oxides and halides in our tests, it missed measured formation enthalpies by 0.07 eV per atom and volumes by 1% on average. Its competing phases and elements may have used one too. Put on one zero, their energies agreed within 0.13 meV per atom in nine of ten, but about one magnetic run in fifty ended in another state."}, "notes": ["A learned potential took the relaxation's first steps, and DFT finished it. No distortion of lower symmetry was looked for, except any that an order of spins or orbitals brings, so the crystal may be unstable against one.", "The hull is built from a list of measured and predicted phases of these elements, in the same method. Most of those were relaxed by a learned potential and then loosely by DFT, which in a few left the potential's cell as it was.", "A label such as Al1 counts that element's sites, in the structure's order.", "The formation energy is relative to hcp Mg, fcc Al, diamond Si and O₂ molecules.", "The gap in r²SCAN is typically 20 to 30% too narrow, by our tests."], "caution": "Some of these results are doubtful; see the notes after them.", "values": {"formation_energy_eV_per_atom": -3.14, "energy_above_hull_meV_per_atom": 0, "cohesive_energy_eV_per_atom": 6.32, "band_gap_eV": 5.62, "gap_is_direct": true, "least_direct_gap_eV": 5.62, "density_g_per_cm3": 2.5, "volume_Å3_per_atom": 13.42, "magnetic_order": "none", "dimensions_of_bonding": 3, "is_polar": false, "nearest_neighbours_Å": {"Si–O": 1.58, "Al–O": 1.71, "Mg–O": 2.1}, "neighbours": {"Mg": "6 O (2 at 2.10 and 4 at 2.11 Å) [MgO₆ octahedron, angles 72 to 101°]", "Al1 and Al2": "4 O at 1.71 to 1.77 Å [AlO₄ tetrahedron, angles 94 to 126°]", "Si1, Si2 and Si3": "4 O at 1.58 to 1.64 Å [SiO₄ tetrahedron, angles 98 to 120°]", "O1": "2 Si at 1.61 and 1.62 Å (179° apart)", "O2 and O3": "1 Si at 1.58 to 1.59 Å and 1 Al at 1.71 to 1.72 Å (Si–O–Al 165 to 177°)", "O4, O5 and O6": "1 Si at 1.63 to 1.64 Å, 1 Al at 1.76 to 1.77 Å (Si–O–Al 127 to 132°) and 1 Mg at 2.10 to 2.11 Å"}, "shortest_distances_of_other_pairs_Å": {"Mg–Si": 2.78, "Mg–Al": 2.85, "Al–Si": 3.04, "Si–Si": 3.23}, "lowest_mixture_of_other_formulas": [{"formula": "Al2SiO5", "space_group": "P-1", "share_of_atoms": 0.552, "formation_energy_eV_per_atom": -3.207, "structure_is_from": "the Materials Project"}, {"formula": "MgSiO3", "space_group": "P2_1/c", "share_of_atoms": 0.345, "formation_energy_eV_per_atom": -3.069, "structure_is_from": "the Materials Project"}, {"formula": "SiO2", "space_group": "P3_221", "share_of_atoms": 0.103, "formation_energy_eV_per_atom": -3.021, "structure_is_from": "the Materials Project"}], "energy_above_that_mixture_meV_per_atom": 0}, "measured": ["Measured: density 2.5 g/cm³ (cordierite).", "Measured: density 2.499 g/cm³ (cordierite, X-ray).", "Measured: density 2.51 g/cm³ (cordierite).", "Measured: formation enthalpy -9161.5 kJ/mol (cordierite, 298.15 K).", "Measured: formation enthalpy -9134.5 kJ/mol, or -3.2646 eV/atom (cordierite, 298.15 K).", "Measured: formation enthalpy -9158.7 kJ/mol (cordierite, 298 K, assessed for consistency with phase equilibria).", "Measured: volume 13.37 Å³/atom (diffraction).", "Measured: volume 13.36 Å³/atom (diffraction)."], "structure": {"cell": {"a": 9.721, "b": 17.09, "c": 9.37}, "sites": [["Mg", "8h", 0, 0.1624, 0.25], ["Al", "8k", 0.25, 0.25, 0.25], ["Al", "8l", 0.1916, 0.0508, 0], ["Si", "4a", 0, 0, 0.25], ["Si", "8l", 0.0781, 0.3071, 0], ["Si", "8l", 0.2381, 0.6355, 0], ["O", "8l", 0.0797, 0.6648, 0], ["O", "8l", 0.1851, 0.3774, 0], ["O", "8l", 0.2499, 0.5435, 0], ["O", "16m", 0.0836, 0.0625, 0.1511], ["O", "16m", 0.1028, 0.2524, 0.1413], ["O", "16m", 0.189, 0.1737, 0.3584]], "relaxed_in": "r²SCAN", "before_relaxation": {"source": "a calculated one from the Materials Project", "space_group": "Cccm", "cell": {"a": 9.83, "b": 17.267, "c": 9.44}, "sites": [["Mg", "8h", 0, 0.1625, 0.25], ["Al", "8k", 0.25, 0.25, 0.2501], ["Al", "8l", 0.192, 0.0504, 0], ["Si", "4a", 0, 0, 0.25], ["Si", "8l", 0.0787, 0.3078, 0], ["Si", "8l", 0.2368, 0.6353, 0], ["O", "8l", 0.0788, 0.6642, 0], ["O", "8l", 0.1852, 0.378, 0], ["O", "8l", 0.2485, 0.5434, 0], ["O", "16m", 0.0837, 0.0625, 0.1511], ["O", "16m", 0.103, 0.2529, 0.1415], ["O", "16m", 0.19, 0.1734, 0.3582]]}}, "notes_on_the_results": {"notes": ["Through its 6 O, Mg shares edges with 2 Al and 1 Si, and corners with 2 Al and 4 Si. Through its 4 O, Al1 shares edges with 2 Mg, and corners with 4 Si. Through its 4 O, Al2 shares corners with 2 Mg and 4 Si. Through its 4 O, Si1 shares edges with 2 Mg, and corners with 4 Al. Through their 4 O, Si2 and Si3 each share corners with 2 Mg, 3 Al and 1 Si (Si–O–Si 179°).", "Learned potentials relaxed some other structures of this formula and put them higher, and DFT didn't calculate them, so one may still be lower. The nearest is in space group P1, and is estimated to lie about 25 meV per atom higher.", "The relaxed crystal is itself among the listed phases, one from the Materials Project, and the Materials Project or the COD lists a sample in its space group.", "No moments survive from a start with parallel spins.", "The band gap is direct, at Γ."]}, "run_times": {"relaxation_and_ground_state": ["The learned potential PET-MAD, first guess at the structure, which DFT may not use (58 atoms): 15 s on 4 vCPUs (AMD EPYC).", "r²SCAN single point, 2 runs (58 atoms): 16 s (16 k-points, spin-polarised) and 20 s (72 k-points) on 16 vCPUs (AMD EPYC).", "r²SCAN relaxation (58 atoms, 16 k-points, 5 steps): 14 s on 16 vCPUs (AMD EPYC).", "r²SCAN single point with band energies, 2 runs (58 atoms, 16 k-points): 13 s (bands at 10 k-points) and 39 s (bands at 39 k-points) on 16 vCPUs.", "Together these used 28 vCPU-minutes."]}}